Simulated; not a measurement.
{"material": "amorphous Si₆₅Al₁₈Ti₁₁Zr₆ oxide", "nominal_atomic_percent": {"Al": 6.19, "O": 65.64, "Si": 22.34, "Ti": 3.78, "Zr": 2.06}, "how_its_cells_were_made": "The learned potential PET-MAD-S 1.6 cooled 6 melts of about 98 atoms (starting temperature 3800 to 4400 K) at 83 to 97 K/ps, with its pressure corrected to DFT's, to 45% of their starting temperature, and then to 300 K in a few ps. VASP, in r²SCAN+rVV10 without spin, then relaxed each glass's atoms and volume at 0 K. Springs kept the hot anions from pairing. So fast a quench leaves more disorder than a real glass has, and the composition may really crystallise or unmix.", "cell": "Number 4 of 6. One cell's values scatter about the glass's.", "atoms_in_the_cell": {"Al": 6, "O": 63, "Si": 22, "Ti": 3, "Zr": 2}, "structure": {"method": "A learned potential's quench, last relaxed in r²SCAN+rVV10 by our DFT code.", "cubic_cell_side_angstrom": 10.942, "positions_angstrom": {"Al": [[5.51, 6.03, 3.39], [2.43, 7.35, 3.62], [4.38, 9.05, 2.47], [5.9, 0.5, 3.24], [7.07, 10.04, 7.84], [9.31, 0.48, 3.02]], "O": [[5.02, 4.98, 4.78], [3.15, 4.55, 9.0], [1.3, 7.39, 2.21], [1.39, 6.3, 9.71], [2.24, 1.68, 1.22], [4.46, 0.17, 2.15], [0.31, 6.47, 6.84], [7.17, 6.4, 3.77], [1.17, 9.87, 0.86], [8.16, 4.99, 10.04], [8.1, 3.54, 7.92], [8.08, 9.26, 8.95], [2.68, 9.25, 2.98], [6.66, 6.44, 8.2], [3.71, 6.44, 10.86], [4.8, 8.65, 0.85], [5.59, 0.54, 5.05], [9.15, 4.77, 3.0], [10.43, 0.55, 7.3], [9.06, 2.51, 10.2], [6.57, 2.73, 6.03], [0.33, 3.91, 4.28], [2.33, 5.79, 4.55], [1.17, 8.07, 4.81], [10.42, 4.37, 8.82], [10.19, 8.87, 5.85], [5.28, 4.85, 2.15], [2.23, 4.3, 0.4], [5.68, 4.47, 9.58], [9.8, 0.04, 4.72], [3.98, 0.39, 10.52], [0.22, 3.44, 1.7], [9.83, 0.42, 1.25], [2.79, 3.64, 5.5], [7.92, 10.89, 6.61], [4.85, 8.1, 9.14], [9.55, 7.05, 9.21], [1.35, 10.72, 5.25], [4.63, 4.03, 7.08], [6.33, 6.73, 10.79], [8.27, 4.72, 5.52], [0.02, 9.66, 3.13], [4.35, 6.85, 6.84], [7.56, 0.42, 2.59], [4.24, 7.31, 3.32], [4.65, 2.21, 8.89], [7.1, 3.08, 1.47], [6.55, 0.96, 10.47], [5.65, 9.5, 3.64], [6.2, 8.72, 6.88], [9.47, 2.19, 3.12], [9.74, 6.66, 4.63], [2.54, 3.66, 2.9], [5.43, 2.37, 3.38], [1.92, 10.62, 7.8], [10.77, 9.14, 8.46], [4.6, 2.56, 0.96], [9.12, 2.26, 5.9], [0.22, 0.34, 9.83], [3.39, 1.25, 6.22], [3.64, 9.63, 5.91], [5.61, 10.82, 8.32], [9.8, 9.18, 10.86]], "Si": [[5.5, 7.5, 7.78], [9.48, 8.66, 9.36], [4.9, 7.53, 10.69], [1.91, 4.22, 4.28], [10.74, 10.47, 0.23], [0.15, 9.74, 4.78], [6.76, 5.67, 9.66], [10.23, 3.57, 3.03], [3.79, 1.15, 1.0], [1.81, 3.24, 1.5], [5.6, 3.31, 2.01], [2.57, 10.84, 6.32], [10.81, 7.37, 5.59], [8.96, 3.81, 9.26], [4.54, 3.78, 8.69], [8.01, 3.35, 6.32], [1.25, 8.99, 2.2], [0.4, 10.65, 8.34], [2.62, 5.43, 10.27], [5.21, 0.84, 9.54], [8.52, 5.66, 4.21], [9.27, 0.69, 6.19]], "Ti": [[10.93, 6.07, 8.61], [3.81, 5.33, 5.96], [5.34, 9.75, 5.43]], "Zr": [[8.01, 1.59, 0.65], [4.75, 2.52, 5.44]]}}, "density": {"method": "The volume that VASP's r²SCAN+rVV10 gave after the learned potential's quench.", "known_error": "It was 4% from the measured density (root mean square) in 45 oxide glasses and dense films.", "g_per_cm3": 2.68}, "thermal_conductivity": {"method": "Calculated by the harmonic theory of Allen and Feldman, in r²SCAN+rVV10 without spin, by our plane-wave PAW DFT code. That relaxed the cell's atoms again at its volume, to 0.003 eV/Å, and found its force constants by perturbation theory, at 500 eV and Γ. They were interpolated to 4×4×4 wavevectors, with the long-ranged forces of the Born charges. A mode's diffusivity sums its couplings to the others by the heat flux, and we gave that sum's delta function a Gaussian's standard deviation of 1.5 meV, which is four spacings of the lower half of the modes. The modes have Bose–Einstein statistics, and the structure is frozen at every temperature. Anharmonicity, the long free paths of sound waves, any electrons' heat and a film's interfaces are left out.", "known_error": "It usually reads low, and it failed its check on films. For about 55 bulk oxide glasses at room temperature, it gave a median 0.8 of the measured value, and 0.65 to 1.1 for eight in ten. About a quarter of those were measured as diffusivities, which we multiplied by our own heat capacities. For 19 oxide and nitride films the median was 0.8 too, but that range was 0.5 to 1.6, and it predicted the changes between one laboratory's films no better than assuming none. In–Zn and In–Ga–Zn oxides read 0.45 to 0.75, and no oxide of Hf or Zr could be checked. Other temperatures are nearly unchecked, and the cold values can be much lower still, as Si₃N₄'s was at 100 K.", "cautions": ["Some of these results are doubtful; see the notes after them."], "at_300_k_w_per_m_k": 0.873, "along_x_y_and_z_at_300_k_w_per_m_k": [0.9, 0.8, 0.917], "by_temperature_w_per_m_k": {"100 K": 0.445, "150 K": 0.612, "200 K": 0.727, "250 K": 0.81, "300 K": 0.873, "400 K": 0.958, "500 K": 1.01, "600 K": 1.05}, "notes_on_the_results": {"cautions": ["In this cell, some interpolated modes away from Γ are imaginary, and are left out."]}}, "dielectric_response": {"method": "Perturbation theory in r²SCAN+rVV10 by our DFT code, on a shifted 2×2×2 mesh, with the ions' part from the harmonic modes at Γ. One soft mode can dominate that part in a cell.", "known_error": "These weren't themselves checked against measurements. In 356 oxide cells both constants were a median 2% above those of a method in VASP, whose static constant erred by about 25% against measured oxides. That one was 1.6 to 1.8 times too high for five of nine films with much La or Zr, and only 0.4 to 0.6 of the four highest measured constants, those of Nb₂O₅, SrTa₂O₆, LaLuO₃ and a bismuth borate.", "electronic_dielectric_constant": 2.55, "static_dielectric_constant": 5.68, "mean_born_charges_e": {"Al": 2.76, "O": -1.74, "Si": 3.33, "Ti": 3.62, "Zr": 4.37}}, "run_times": ["r²SCAN+rVV10 relaxation, perturbation theory with a field and Allen–Feldman sums in our DFT code (96 atoms): 400 s on 16 vCPUs (AMD EPYC)."]}